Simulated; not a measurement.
{"material": "amorphous Ge₁₆Se₆₂Te₂₂", "nominal_atomic_percent": {"Ge": 16.0, "Se": 62.0, "Te": 22.0}, "how_its_cells_were_made": "A learned potential (a NEP) cooled 6 melts of about 100 atoms (starting temperature 1200 K) at 0.7 K/ps, under 0.3 GPa, and another, PET-MAD, annealed them. VASP, in r²SCAN+rVV10 without spin, then relaxed each glass's atoms and volume at 0 K. The melts were cooled under a load, which was chosen to bring six trial glasses near their measured densities. So fast a quench leaves more disorder than a real glass has, and the composition may really crystallise or unmix.", "cell": "Number 6 of 6. One cell's values scatter about the glass's.", "atoms_in_the_cell": {"Ge": 16, "Se": 62, "Te": 22}, "structure": {"method": "A learned potential's quench, last relaxed in r²SCAN+rVV10 by our DFT code.", "cubic_cell_side_angstrom": 14.677, "positions_angstrom": {"Ge": [[0.94, 3.65, 0.86], [12.45, 8.9, 1.44], [3.03, 0.65, 14.36], [6.96, 3.59, 13.33], [3.63, 3.31, 6.69], [8.27, 5.31, 5.35], [3.78, 6.17, 9.11], [14.14, 0.03, 9.0], [12.75, 5.56, 14.31], [5.17, 13.93, 2.05], [2.73, 6.62, 2.45], [5.15, 0.71, 4.79], [9.75, 10.2, 13.35], [2.11, 6.64, 5.97], [10.08, 5.13, 12.66], [14.63, 9.5, 4.67]], "Se": [[11.67, 6.89, 12.65], [1.78, 13.71, 0.77], [1.85, 10.23, 3.42], [12.76, 11.74, 13.93], [5.55, 12.78, 11.23], [8.2, 1.85, 12.24], [5.28, 7.32, 10.56], [5.34, 0.08, 14.48], [2.71, 7.92, 7.88], [5.03, 8.09, 0.07], [7.96, 13.33, 6.47], [4.2, 5.97, 0.66], [7.0, 11.33, 5.78], [13.85, 1.58, 10.86], [12.41, 9.67, 3.72], [12.81, 6.56, 1.77], [7.52, 7.04, 6.82], [10.31, 6.03, 4.5], [4.63, 1.69, 11.41], [14.61, 7.84, 11.45], [14.08, 9.97, 0.07], [1.7, 8.64, 1.67], [2.49, 1.04, 12.07], [11.69, 10.59, 12.03], [11.64, 0.43, 13.11], [1.2, 4.87, 2.86], [5.18, 4.73, 7.86], [1.26, 13.23, 9.3], [7.14, 2.82, 0.92], [0.09, 10.72, 6.73], [8.29, 3.15, 6.41], [3.13, 1.26, 7.66], [6.84, 5.4, 3.41], [2.17, 4.81, 10.27], [1.52, 4.4, 6.45], [8.34, 12.04, 13.9], [10.09, 0.64, 0.2], [14.66, 7.19, 5.11], [0.51, 14.14, 5.32], [9.52, 10.14, 8.19], [5.22, 11.54, 1.9], [10.18, 9.37, 0.92], [3.14, 9.62, 11.72], [3.92, 7.0, 4.48], [8.27, 8.98, 12.02], [7.84, 5.76, 12.96], [10.31, 4.46, 10.35], [1.72, 12.18, 5.86], [12.78, 8.47, 8.79], [3.36, 14.45, 3.48], [12.26, 13.3, 8.73], [4.88, 3.91, 12.18], [7.56, 12.72, 9.89], [10.56, 2.64, 6.1], [7.25, 8.09, 0.84], [14.15, 1.68, 7.27], [4.84, 3.08, 4.67], [6.97, 0.1, 3.36], [3.12, 2.76, 0.77], [11.16, 3.75, 14.27], [9.43, 13.63, 11.0], [0.23, 4.82, 13.56]], "Te": [[9.65, 13.04, 1.18], [11.13, 13.54, 4.62], [13.98, 0.22, 14.39], [11.73, 6.89, 7.08], [10.3, 8.68, 10.14], [0.1, 6.09, 9.5], [10.53, 1.43, 3.83], [7.37, 11.25, 3.22], [2.02, 7.6, 12.81], [0.06, 12.43, 11.54], [4.55, 11.51, 9.27], [8.77, 4.53, 1.91], [8.28, 2.93, 9.95], [13.71, 2.13, 1.69], [12.84, 3.05, 9.05], [2.26, 11.67, 13.02], [7.09, 8.33, 3.35], [13.62, 13.37, 3.48], [5.57, 0.06, 7.27], [6.11, 9.26, 9.12], [9.66, 8.42, 6.14], [10.34, 0.33, 9.0]]}}, "density": {"method": "The volume that VASP's r²SCAN+rVV10 gave after the learned potential's quench.", "known_error": "It was about 4% under the measured density in 32 chalcogenide glasses and films.", "g_per_cm3": 4.66}, "thermal_conductivity": {"method": "Calculated by the harmonic theory of Allen and Feldman, in r²SCAN+rVV10 without spin, by our plane-wave PAW DFT code. That relaxed the cell's atoms again at its volume, to 0.003 eV/Å, and found its force constants by perturbation theory, at 300 eV and Γ. They were interpolated to 4×4×4 wavevectors. The long-ranged forces of the Born charges are left out in this cell, where the filled and empty levels at that k-point, which may be a defect's, lie within 0.5 eV, and the levels there are smeared by 0.05 eV. A mode's diffusivity sums its couplings to the others by the heat flux, and we gave that sum's delta function a Gaussian's standard deviation of 0.34 meV, which is four spacings of the lower half of the modes. The modes have Bose–Einstein statistics, and the structure is frozen at every temperature. Anharmonicity, the long free paths of sound waves, any electrons' heat and a film's interfaces are left out.", "known_error": "It usually reads low, and it failed its check on changes. For about 35 chalcogenide glasses and films at room temperature, it gave a median of about 0.75 of the measured value, and 0.6 to 1.15 for eight in ten. Most bulk selenides read about 0.7, as did Ge₂Sb₂Te₅, the best-measured film, while one laboratory's films and two Te-rich glasses mostly read high. It followed the changes among bulk Ge–Ga–Se glasses, but among like tellurides it did worse than assuming none. Other temperatures are unchecked, and many such glasses soften or crystallise below 600 K.", "at_300_k_w_per_m_k": 0.132, "along_x_y_and_z_at_300_k_w_per_m_k": [0.131, 0.142, 0.122], "by_temperature_w_per_m_k": {"100 K": 0.123, "150 K": 0.128, "200 K": 0.13, "250 K": 0.131, "300 K": 0.132, "400 K": 0.132, "500 K": 0.133, "600 K": 0.133}}, "run_times": ["r²SCAN+rVV10 relaxation, perturbation theory and Allen–Feldman sums in our DFT code (100 atoms): 1,255 s on 16 vCPUs (AMD EPYC)."]}